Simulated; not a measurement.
{"formula": "Mn3Sb", "space_group": "Pm-3m", "property": "magnetic moments under pressure", "method": {"name": "r²SCAN, from cells of slightly less and more volume with the shape and atoms relaxed, at 0 K", "program": "dft", "known_error": "In our tests of r²SCAN on three strongly magnetic metals, the net moment's fall with pressure was within 12% of the measured one in two of them, but three times too small in YFe₂, and in 29 crystals whose d ln m/d ln V was 1 or more, another meta-GGA found no magnetic order in half, and typically differed by a factor of two in the rest."}, "notes": ["r²SCAN can give V, Cr or Mn moments that are too large, or that the real metal lacks, and may then make it far too soft. In one test, on ten metals in which a third or more of the atoms were of those elements and had at least 1 μB, three bulk moduli were 24 to 43% below the measured ones, and the rest within 18%.", "The values leave out spin–orbit coupling.", "The remaining notes are on the crystal's structure and ground state.", "r²SCAN can give a metal moments that are too large, or that the real one lacks, and can choose the wrong order.", "r²SCAN's large moments on Mn made several metals' volumes over 5% too large in our tests."], "caution": "The crystal's structure or ground state is in some doubt; see the notes after the results.", "structure": {"cell": {"a": 4.022}, "sites": [["Mn", "3c", 0, 0.5, 0.5], ["Sb", "1a", 0, 0, 0]], "relaxed_in": "r²SCAN", "starting_structure": "a calculated one from the Materials Project"}, "values": {"log_moment_slope_with_log_volume": 0.75, "hydrostatic_bulk_modulus_GPa": 69.4}, "ground_state": {"method": "r²SCAN", "program": "dft", "energy_above_hull_meV_per_atom": 57, "magnetic_order": "ferrimagnetic"}, "notes_on_the_results": {"notes": ["With 2% less and more volume (steps of 0.02 in ln V), and the shape and atoms relaxed, in the same magnetic order, the pressure changes by +1.48 and −1.29 GPa, which is a bulk modulus of 69.4 GPa.", "The integral of the spin density's size, which is 2.95 μB per atom, changes by −1.48% when squeezed and by +1.51% when stretched, so d ln m/d ln V is 0.75. The net moment changes by −0.057 and +0.076 μB per formula unit.", "The remaining notes are on the crystal's structure and ground state.", "The crystal lies 57 meV per atom above another structure of this formula, one built by analogy with a form of Mn₃As, in space group Cmcm.", "A non-collinear magnetic order, of which none was calculated, is likely to be lower.", "In its magnetic order, a distortion strains the crystal by up to 1.5%, which is averaged out in the structure that is given."]}, "run_times": {"this_property": ["r²SCAN relaxation in a fixed cell, 7 runs (4 atoms, 3,168 k-points, spin-polarised, 1 step): 8 to 16 s each on 16 vCPUs (AMD EPYC), summing to 74 s."]}}